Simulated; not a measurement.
{"formula": "Sr2YNi2AlO7", "space_group": "Ima2", "property": "dielectric response", "method": {"name": "r²SCAN+U (U = 2.4 eV on Ni) finite displacements for the vibrations and the Born charges, by forces and Berry phases, and HSE06 perturbation theory for the electronic permittivity, at 0 K, in its magnetic order", "program": "dft", "known_error": "In our tests of this method on magnetic insulators in which HSE06 gave a value, most of them with a U, the electronic permittivity was typically 5% from the measured one (12 crystals, whose mean errors reached 10%), and the static one typically 7% (15, many measured at room temperature, whose mean errors reached 21%)."}, "notes": ["Perturbation theory here doesn't take r²SCAN with spin, so the electronic permittivity is HSE06's, on the same structure.", "The indices and the reflectance, at normal incidence, hold well below the gap and above the vibrations, and the polarisability is by Clausius and Mossotti's relation. A single permittivity is a mean over directions, and the single index and the reflectance follow from the mean electronic permittivity. The principal indices are listed lowest first, and the birefringence is their spread.", "Tensors have x along a and y in the plane of a and b, and a Born tensor is that of the atom at its site's listed position, with a row for each direction of the field. An element's sites are numbered in the structure's order.", "The listed frequencies are harmonic, at Γ and transverse, with each degenerate set given once. Stability away from Γ wasn't calculated.", "The static permittivity is for a cell that keeps its shape, so it leaves out any part from a piezoelectric strain.", "The remaining notes are on the crystal's structure and ground state.", "In our tests on oxides of divalent Mn or Ni, the gap in r²SCAN with a U was mostly too narrow, by up to 1.8 eV.", "r²SCAN+U can choose the wrong magnetic order, or give one to a crystal that really has none."], "structure": {"cell": {"a": 21.712, "b": 5.614, "c": 5.481}, "sites": [["Sr", "8c", 0.1515, 0.0161, 0], ["Y", "4a", 0, 0, -0.005], ["Ni", "8c", 0.0836, 0.4993, 0.0022], ["Al", "4b", 0.25, 0.5757, 0.9719], ["O", "4b", 0.25, 0.6656, 0.6601], ["O", "8c", 0.0636, 0.2316, 0.2348], ["O", "8c", 0.0703, 0.7309, 0.2721], ["O", "8c", 0.1785, 0.0578, 0.5218]], "relaxed_in": "r²SCAN+U (U = 2.4 eV on Ni)", "starting_structure": "a calculated one from the Materials Project"}, "values": {"static_permittivity": 13.9, "electronic_permittivity": 3.73, "ionic_permittivity": 10.1, "refractive_index": 1.93, "principal_refractive_indices": [1.877, 1.953, 1.966], "birefringence": 0.09, "reflectance_below_the_gap": 0.101, "electronic_polarisability_Å3_per_formula_unit": 19.0, "static_permittivity_tensor": [[11.0, 0, 0], [0, 13.7, 0], [0, 0, 16.9]], "electronic_permittivity_tensor": [[3.52, 0, 0], [0, 3.87, 0], [0, 0, 3.81]], "born_charges_e": [{"site": "Sr", "mean": 2.52, "tensor": [[2.52, -0.06, 0.07], [-0.05, 2.56, 0], [0.04, 0, 2.47]]}, {"site": "Y", "mean": 3.73, "tensor": [[3.6, 0.08, 0], [0.08, 3.84, 0], [0, 0, 3.76]]}, {"site": "Ni", "mean": 1.92, "tensor": [[1.22, 0, 0.02], [0.02, 2.33, 0.01], [0.04, -0.01, 2.2]]}, {"site": "Al", "mean": 2.62, "tensor": [[3.24, 0, 0], [0, 2.2, 0.04], [0, 0.1, 2.43]]}, {"site": "O1", "mean": -2.08, "tensor": [[-2.22, 0, 0], [0, -1.83, 0.37], [0, 0.4, -2.21]]}, {"site": "O2", "mean": -2.25, "tensor": [[-1.76, -0.07, -0.06], [-0.07, -2.54, 0.13], [-0.08, 0.12, -2.46]]}, {"site": "O3", "mean": -2.21, "tensor": [[-1.69, -0.06, 0.06], [-0.07, -2.51, -0.19], [0.07, -0.26, -2.42]]}, {"site": "O4", "mean": -2.1, "tensor": [[-2.6, 0.36, 0.09], [0.27, -1.93, -0.02], [0.1, 0, -1.78]]}], "infrared_active_frequencies_cm-1": [60, 74, 80, 113, 115, 116, 119, 123, 135, 148, 154, 165, 166, 171, 173, 182, 184, 190, 194, 209, 214, 225, 228, 239, 250, 254, 264, 288, 292, 296, 314, 323, 334, 336, 350, 351, 356, 359, 397, 402, 410, 416, 431, 446, 469, 492, 503, 525, 533, 546, 579, 628, 712, 764, 780, 815, 833], "permittivity_that_each_adds": [0.25, 0.32, 0.22, 0.91, 0.0, 0.02, 0.01, 0.11, 0.87, 0.07, 0.02, 0.0, 0.55, 0.48, 0.02, 1.0, 0.1, 0.0, 0.19, 0.19, 0.44, 0.08, 0.0, 0.04, 0.02, 0.32, 0.01, 0.54, 0.04, 0.0, 0.13, 0.0, 0.32, 0.86, 0.01, 0.6, 0.12, 0.07, 0.0, 0.36, 0.0, 0.1, 0.05, 0.01, 0.0, 0.02, 0.0, 0.0, 0.21, 0.18, 0.02, 0.0, 0.05, 0.0, 0.06, 0.02, 0.13], "other_optical_frequencies_cm-1": [77, 117, 131, 143, 162, 175, 204, 220, 277, 298, 349, 366, 379, 397, 512, 541, 643, 797], "highest_polar_longitudinal_frequency_cm-1": 889}, "ground_state": {"method": "r²SCAN+U", "program": "dft", "energy_above_hull_meV_per_atom": 54, "magnetic_order": "antiferromagnetic"}, "notes_on_the_results": {"notes": ["Of the 10.1 that the ions add to the mean permittivity, 1.00 comes from the vibration at 182 cm⁻¹ (kinetic energy 36% Ni, 27% O, 19% Y and 17% Sr), 0.91 from that at 113 cm⁻¹ (50% Sr and 33% O) and 0.87 from that at 135 cm⁻¹ (54% O, 25% Sr and 12% Al). The lowest vibration that adds 0.1 or more is at 60 cm⁻¹ (60% Sr, 19% Ni and 16% O), and adds 0.25. The polar vibrations' mean frequency, weighted by what each adds and taken over inverse squares, is 155 cm⁻¹.", "The lowest optical vibration's kinetic energy is 60% Sr, 19% Ni and 16% O, and the highest one's 56% O and 44% Al.", "For comparison, the crystal was relaxed again and calculated wholly in PBEsol, with a U of 6.2 eV on Ni. Its volume there is 0.7% smaller. Its gap on the k-mesh is then 1.95 eV. That gives a mean electronic permittivity of 4.24 and a static one of 14.9, with the lowest vibration at 55 cm⁻¹. That relaxation, and any run in PBEsol with phonons or Berry phases, count in this record's times, but not in its values."]}, "run_times": {"this_property": ["r²SCAN+U finite-difference Γ-point phonons with their ground state (52 atoms, 24 k-points, spin-polarised): 83 min on 16 vCPUs (Intel Xeon).", "r²SCAN+U single point with Berry-phase polarisation, 42 runs (52 atoms, 60 k-points, spin-polarised): 2.6 to 8.3 min each on 16 vCPUs (Intel Xeon), summing to 3.0 h.", "HSE06 single point (52 atoms, 12 k-points, spin-polarised): 5.8 min on 16 vCPUs (Intel Xeon).", "HSE06 DFPT permittivity and Born charges with their ground state (52 atoms, 12 k-points, further k-points of its own for the field's response, spin-polarised): 95 min on 32 vCPUs (Intel Xeon).", "PBEsol+U single point (52 atoms, 16 k-points, spin-polarised): 64 s on 4 vCPUs (Intel Xeon).", "PBEsol+U single point (52 atoms, 64 k-points, spin-polarised): 1.7 min on 16 vCPUs (Intel Xeon).", "PBEsol+U relaxation (52 atoms, 16 k-points, spin-polarised, 6 steps): 82 s on 16 vCPUs (Intel Xeon).", "PBEsol+U single point with band energies, 4 runs (52 atoms, 64 k-points, spin-polarised): from 2.1 min (bands at 14 k-points) to 2.8 min (bands at 19 k-points) on 16 vCPUs (Intel Xeon), summing to 10 min.", "PBEsol+U DFPT Γ-point phonons, permittivity and Born charges with their ground state (52 atoms, 24 k-points, further k-points of its own for the field's response, spin-polarised): 37 min on 16 vCPUs (Intel Xeon).", "Together these used 136 vCPU-hours."]}}